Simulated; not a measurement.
{"material": "amorphous Ga₀.₈Y₀.₂O₁.₅ on GaN", "family": "amorphous insulators on GaN and silicon carbide", "design": {"channel": "GaN", "host": "Ga", "guest": "Y", "share": 0.2, "nitrogen": 0}, "what": "one cell of amorphous Ga₀.₈Y₀.₂O₁.₅", "formula": "Ga37Y9O69", "method": "Quenched from the melt with the learned potential PET-MAD, which also gave the vibrations, and relaxed with its cell in r²SCAN (our DFT code). The gap with vibrations is from one snapshot, so its difference from the gap at rest is noisy. A gap is at Γ. It passes over one filled level for every 20 anions, and up to as many empty ones that are spread over fewer than ten atoms. The optical permittivity is from r²SCAN in VASP.", "check_against_measurements": {"summary": "Barriers for holes were compared with 18 photoemission values from three groups, mostly of simple oxides on GaN. A change of insulator within one group's values was 0.63 eV off, against 1.03 eV for predicting no change, but among the metal oxides alone it was hardly better than predicting no change. Barriers for electrons failed the same check (1.6 eV off, no better than no change), and oxynitrides, the interface's own dipole and the other properties are unchecked.", "properties": {"barrier for holes": {"bar": "missed, with an error in a change of 0.63 eV, where 0.5 was allowed and predicting no change gives 1.03", "least_change_taken_as_resolved": "0.65 eV"}}, "failed": {"barrier for electrons": "an error in a change of 1.63 eV, against a bar of 0.50 and 1.60 for predicting no change"}}, "known_limit": "Against 12 measured cases on GaN and SiC, ten of this method's conduction edges were within about 0.8 eV, as often high as low. MgO's was about 3 eV too low, and that of an oxide of Al and Ti 1.5 eV too high. So a change in the barrier for electrons between insulators was no better than predicting none.", "caveats": ["By our own rule, a cell is partly crystallised if its cations' strongest Bragg peak is over half a perfect crystal's. Glassy ones have 0.15 to 0.4 of it, and some lie between.", "The hybrid's gaps of these glasses can miss those of real films by about 2 eV either way. Silica's is 9.9 eV against a measured 8.9 (Afanas'ev and Stesmans, 2000), and MgO's barriers on GaN are 2.3 eV for holes and 0.1 for electrons, against a measured 1.2 and 2.8 (Supardan and colleagues, 2019)."], "quench_ps": 14.4, "partly_crystallised": false, "density_g_cm3": 4.987, "optical_permittivity_zz": 3.43, "gap_ev": {"r2scan": 3.088, "hse06": 4.208, "dielectric_dependent_pbe0": 5.361, "dielectric_dependent_pbe0_with_vibrations": 5.159}, "cations": {"Ga": {"anions_around": 4.324, "median_bond_angstrom": 1.873}, "Y": {"anions_around": 6.444, "median_bond_angstrom": 2.318}}, "largest_force_left_ev_angstrom": 0.038, "structure_from_learned_potential": {"lattice_angstrom": [[11.458, 0.0, 0.0], [0.0, 11.458, 0.0], [0.0, 0.0, 11.458]], "sites_fractional": [["O", 0.4909, 0.5248, 0.5905], ["Ga", 0.5732, 0.6086, 0.1432], ["O", 0.9173, 0.844, 0.7478], ["O", 0.8771, 0.1927, 0.7577], ["Ga", 0.4965, 0.5504, 0.4184], ["O", 0.9642, 0.5944, 0.7473], ["Y", 0.7427, 0.1653, 0.149], ["Y", 0.8825, 0.8934, 0.5528], ["Ga", 0.6342, 0.9285, 0.9777], ["O", 0.6475, 0.4833, 0.3979], ["O", 0.6147, 0.656, 0.7557], ["Ga", 0.5332, 0.6825, 0.616], ["O", 0.0243, 0.408, 0.2158], ["Ga", 0.4211, 0.9027, 0.7605], ["O", 0.3068, 0.0402, 0.0997], ["Y", 0.0493, 0.0941, 0.7671], ["Ga", 0.0844, 0.6775, 0.1091], ["Ga", 0.3483, 0.1922, 0.7897], ["O", 0.5911, 0.3309, 0.9191], ["Ga", 0.1927, 0.8391, 0.613], ["O", 0.3487, 0.6492, 0.4395], ["O", 0.6211, 0.1541, 0.718], ["O", 0.462, 0.5892, 0.2564], ["O", 0.9083, 0.4911, 0.4069], ["O", 0.0286, 0.9744, 0.9249], ["Ga", 0.9375, 0.3658, 0.5037], ["O", 0.4369, 0.8087, 0.6305], ["O", 0.0576, 0.1757, 0.1439], ["Ga", 0.8197, 0.9386, 0.2877], ["O", 0.2201, 0.5132, 0.2978], ["O", 0.0077, 0.37, 0.6526], ["Ga", 0.8912, 0.3553, 0.7732], ["O", 0.5574, 0.8746, 0.8426], ["O", 0.96, 0.9725, 0.3714], ["O", 0.6811, 0.0179, 0.2825], ["O", 0.1248, 0.7073, 0.8927], ["O", 0.2468, 0.2617, 0.2986], ["Ga", 0.0552, 0.5325, 0.3327], ["Ga", 0.4969, 0.1197, 0.6004], ["O", 0.3493, 0.7976, 0.8693], ["O", 0.8213, 0.3333, 0.0593], ["Ga", 0.5072, 0.7133, 0.8805], ["Ga", 0.7277, 0.4343, 0.9696], ["O", 0.7917, 0.3202, 0.5596], ["Ga", 0.9684, 0.3978, 0.0614], ["Ga", 0.6572, 0.0919, 0.4215], ["Y", 0.4394, 0.861, 0.4291], ["O", 0.2438, 0.6774, 0.1074], ["O", 0.0518, 0.6825, 0.2719], ["O", 0.3931, 0.052, 0.7134], ["O", 0.0194, 0.2532, 0.4153], ["Ga", 0.308, 0.649, 0.2618], ["O", 0.9945, 0.3835, 0.8949], ["O", 0.11, 0.9123, 0.1551], ["Ga", 0.2702, 0.6495, 0.8187], ["Ga", 0.3102, 0.1312, 0.3791], ["O", 0.5802, 0.7023, 0.4616], ["O", 0.8522, 0.9926, 0.1394], ["O", 0.3494, 0.1802, 0.5241], ["O", 0.5817, 0.2251, 0.4963], ["Ga", 0.5883, 0.1704, 0.8763], ["Ga", 0.0509, 0.5484, 0.8763], ["O", 0.9519, 0.7655, 0.0644], ["Ga", 0.764, 0.1759, 0.6428], ["Ga", 0.5015, 0.3379, 0.0613], ["O", 0.3639, 0.387, 0.1125], ["O", 0.3197, 0.8135, 0.2714], ["O", 0.0265, 0.5469, 0.036], ["O", 0.4325, 0.3043, 0.6985], ["Y", 0.5461, 0.4529, 0.7604], ["O", 0.2614, 0.8999, 0.4865], ["Y", 0.8012, 0.6932, 0.792], ["O", 0.5062, 0.7112, 0.04], ["Ga", 0.991, 0.6479, 0.5944], ["Ga", 0.162, 0.3794, 0.7114], ["O", 0.4184, 0.5801, 0.8366], ["Y", 0.1299, 0.8532, 0.3476], ["O", 0.0523, 0.7934, 0.5352], ["O", 0.1921, 0.4974, 0.8157], ["O", 0.7437, 0.8134, 0.9619], ["Ga", 0.3299, 0.3966, 0.2645], ["O", 0.2271, 0.6847, 0.6629], ["Ga", 0.1668, 0.0637, 0.1662], ["Ga", 0.0544, 0.8401, 0.8334], ["O", 0.1637, 0.9227, 0.7444], ["Ga", 0.6831, 0.3345, 0.4296], ["O", 0.8049, 0.8188, 0.3859], ["Ga", 0.0876, 0.2725, 0.2662], ["O", 0.7507, 0.4289, 0.7981], ["O", 0.4325, 0.1713, 0.9205], ["O", 0.7183, 0.6654, 0.1973], ["O", 0.7798, 0.0619, 0.5328], ["Ga", 0.4575, 0.0749, 0.1559], ["O", 0.4214, 0.4006, 0.3996], ["O", 0.2534, 0.4232, 0.585], ["Ga", 0.3844, 0.3378, 0.5432], ["O", 0.4257, 0.0469, 0.3127], ["O", 0.7946, 0.5843, 0.9599], ["O", 0.5494, 0.9979, 0.5097], ["O", 0.1931, 0.2287, 0.7676], ["Y", 0.7645, 0.6371, 0.3973], ["O", 0.1667, 0.0601, 0.3427], ["O", 0.5169, 0.9412, 0.0883], ["Ga", 0.8003, 0.7055, 0.0663], ["O", 0.608, 0.4659, 0.0814], ["O", 0.7438, 0.2303, 0.3285], ["Ga", 0.2474, 0.579, 0.5387], ["O", 0.0916, 0.565, 0.4972], ["O", 0.0219, 0.0481, 0.59], ["O", 0.6846, 0.0821, 0.9672], ["Ga", 0.9739, 0.9268, 0.0657], ["O", 0.5504, 0.2054, 0.1418], ["Y", 0.3454, 0.8424, 0.074], ["Ga", 0.0331, 0.0958, 0.442], ["O", 0.833, 0.6872, 0.58]]}, "structure_after_r2scan": {"lattice_angstrom": [[11.438, 0.191, 0.097], [0.191, 11.462, 0.128], [0.097, 0.128, 11.395]], "sites_fractional": [["O", 0.4891, 0.5298, 0.5916], ["Ga", 0.5775, 0.6089, 0.1438], ["O", 0.9172, 0.8385, 0.746], ["O", 0.8775, 0.1895, 0.7598], ["Ga", 0.4954, 0.5532, 0.4191], ["O", 0.9638, 0.5905, 0.7481], ["Y", 0.7387, 0.1642, 0.145], ["Y", 0.8823, 0.8926, 0.5525], ["Ga", 0.6299, 0.9251, 0.9752], ["O", 0.649, 0.4865, 0.3998], ["O", 0.6116, 0.6548, 0.7549], ["Ga", 0.5291, 0.6853, 0.6156], ["O", 0.0201, 0.4161, 0.2281], ["Ga", 0.4154, 0.901, 0.7619], ["O", 0.3014, 0.0482, 0.094], ["Y", 0.0546, 0.0915, 0.7624], ["Ga", 0.0879, 0.6669, 0.1066], ["Ga", 0.349, 0.1946, 0.7947], ["O", 0.5944, 0.3283, 0.9195], ["Ga", 0.1976, 0.8338, 0.607], ["O", 0.3444, 0.6508, 0.4368], ["O", 0.6235, 0.1472, 0.7199], ["O", 0.4643, 0.5914, 0.2564], ["O", 0.9078, 0.5, 0.4172], ["O", 0.0278, 0.9701, 0.9179], ["Ga", 0.9332, 0.3684, 0.5082], ["O", 0.4317, 0.8146, 0.6279], ["O", 0.0621, 0.2057, 0.1382], ["Ga", 0.8216, 0.9401, 0.2863], ["O", 0.2217, 0.5158, 0.2969], ["O", 0.0077, 0.3652, 0.6536], ["Ga", 0.8937, 0.3502, 0.7784], ["O", 0.5543, 0.8717, 0.8417], ["O", 0.9587, 0.9747, 0.3698], ["O", 0.68, 0.0178, 0.2807], ["O", 0.1228, 0.6998, 0.8915], ["O", 0.2504, 0.2672, 0.3047], ["Ga", 0.0563, 0.5377, 0.3384], ["Ga", 0.499, 0.1147, 0.605], ["O", 0.346, 0.7937, 0.8697], ["O", 0.8266, 0.3295, 0.0643], ["Ga", 0.5034, 0.7097, 0.8815], ["Ga", 0.7357, 0.4347, 0.9723], ["O", 0.7877, 0.3185, 0.5601], ["Ga", 0.9796, 0.3814, 0.0687], ["Ga", 0.6555, 0.0961, 0.4186], ["Y", 0.4392, 0.8671, 0.4221], ["O", 0.2459, 0.6813, 0.1055], ["O", 0.0563, 0.6864, 0.271], ["O", 0.3944, 0.0536, 0.7207], ["O", 0.0137, 0.2543, 0.4188], ["Ga", 0.3085, 0.6507, 0.2607], ["O", 0.9965, 0.3763, 0.8977], ["O", 0.1098, 0.9241, 0.1507], ["Ga", 0.2692, 0.6427, 0.8207], ["Ga", 0.305, 0.1282, 0.3821], ["O", 0.5764, 0.707, 0.4593], ["O", 0.8581, 0.9978, 0.1382], ["O", 0.3473, 0.1749, 0.5258], ["O", 0.5713, 0.2325, 0.5015], ["Ga", 0.588, 0.1698, 0.8778], ["Ga", 0.0503, 0.5398, 0.8768], ["O", 0.9549, 0.7624, 0.0661], ["Ga", 0.7668, 0.173, 0.6452], ["Ga", 0.5034, 0.3427, 0.0601], ["O", 0.365, 0.3941, 0.1122], ["O", 0.3196, 0.8156, 0.2672], ["O", 0.0368, 0.534, 0.0384], ["O", 0.4339, 0.304, 0.7011], ["Y", 0.5462, 0.4505, 0.7609], ["O", 0.2579, 0.9068, 0.4794], ["Y", 0.7984, 0.6926, 0.792], ["O", 0.5088, 0.7133, 0.0404], ["Ga", 0.9901, 0.6478, 0.595], ["Ga", 0.1628, 0.3762, 0.7077], ["O", 0.4185, 0.5745, 0.8442], ["Y", 0.1297, 0.8562, 0.342], ["O", 0.0555, 0.7916, 0.5334], ["O", 0.1932, 0.4909, 0.8119], ["O", 0.7465, 0.8134, 0.9612], ["Ga", 0.3339, 0.3992, 0.2659], ["O", 0.2334, 0.6802, 0.6624], ["Ga", 0.1595, 0.076, 0.1591], ["Ga", 0.0545, 0.835, 0.8277], ["O", 0.1659, 0.9163, 0.7389], ["Ga", 0.6785, 0.3355, 0.4322], ["O", 0.8103, 0.8185, 0.385], ["Ga", 0.0928, 0.282, 0.2756], ["O", 0.7538, 0.4303, 0.8015], ["O", 0.4328, 0.1731, 0.9256], ["O", 0.719, 0.6645, 0.1984], ["O", 0.7773, 0.0632, 0.5317], ["Ga", 0.4512, 0.0792, 0.1492], ["O", 0.4261, 0.4031, 0.3987], ["O", 0.2573, 0.4162, 0.5809], ["Ga", 0.3928, 0.3282, 0.5398], ["O", 0.4195, 0.0452, 0.3079], ["O", 0.802, 0.5832, 0.962], ["O", 0.5494, 0.9998, 0.5053], ["O", 0.1931, 0.2256, 0.7687], ["Y", 0.7618, 0.641, 0.4002], ["O", 0.1597, 0.0696, 0.3355], ["O", 0.5121, 0.9421, 0.0875], ["Ga", 0.8041, 0.7038, 0.0668], ["O", 0.6108, 0.4666, 0.0791], ["O", 0.7326, 0.2277, 0.3293], ["Ga", 0.2504, 0.5736, 0.5399], ["O", 0.0943, 0.5636, 0.5007], ["O", 0.0165, 0.0451, 0.5895], ["O", 0.683, 0.077, 0.969], ["Ga", 0.9751, 0.9227, 0.0611], ["O", 0.5462, 0.206, 0.1425], ["Y", 0.3425, 0.8475, 0.0722], ["Ga", 0.0258, 0.0961, 0.4408], ["O", 0.831, 0.6906, 0.5827]]}, "run_times": ["r²SCAN and HSE06 on the channel's crystal in our DFT code (4 atoms): 11 s on 16 vCPUs (Intel Xeon).", "melt, quench and vibrations of the glass with PET-MAD, 6 runs (115 atoms): 2,628 to 3,649 s each on 4 vCPUs (AMD EPYC).", "r²SCAN relaxation of the glass in our DFT code, 6 runs (115 atoms): 201 to 495 s each on 16 vCPUs (AMD EPYC).", "levels of the glass in our DFT code, once with HSE06 and twice with dielectric-dependent PBE0, 6 runs (115 atoms): 337 to 720 s each on 16 vCPUs (AMD EPYC, Intel Xeon).", "melt and quench of the insulator on the channel with PET-MAD, 10 runs (302 atoms): 763 to 1,830 s each on 16 vCPUs (AMD EPYC, Intel Xeon).", "r²SCAN relaxation of the stack in our DFT code, 10 runs (392 atoms): 367 to 997 s each on 16 vCPUs (Intel Xeon)."]}